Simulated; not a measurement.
{"formula": "CsIn2NpI6", "space_group": "R3", "property": "electric field gradients and quadrupole couplings", "method": {"name": "r²SCAN+U (U = 1 eV on Np)", "program": "dft", "known_error": "In our tests on 74 crystals, none a known magnet or with a U, 83 quadrupole couplings lay typically 10% from the measured ones, but small ones can be far off, and in four salts with nearly degenerate d orbitals Fe's Mössbauer splittings were mostly 1.6 to 3 times too large."}, "notes": ["The gradients are for atoms at rest. Vzz is the tensor's principal value of largest size. A coupling is the size of eQVzz/h, for the isotope's tabulated quadrupole moment Q (Stone, IAEA, INDC(NDS)-0833, 2021). A site's number counts its element's sites in the structure's order.", "Spin–orbit coupling is left out, which can move the gradients at and beside In, Np and I. In our tests it moved some heavy elements' by next to nothing, and Bi's in Bi₂Se₃ by over half.", "The gradients are those of the magnetic state, whose order, uneven filling of the orbitals or slight distortion can give a site a gradient or an asymmetry that the structure's symmetry forbids. Where it makes a site's atoms differ, the largest is given. An NQR line leaves out the hyperfine field of that order, which would split it.", "The remaining notes are on the crystal's structure and ground state.", "The ground state's moments on neptunium are the spins alone, without the orbital moments that spin–orbit coupling brings. The real moments on neptunium, and their order, may be quite different, or they may vanish.", "r²SCAN+U can choose the wrong magnetic order, or give one to a crystal that really has none."], "caution": "Some of these results are doubtful; see the notes after them.", "values": {"sites": {"Cs": {"Vzz_1e21_V_per_m2": 2.2, "asymmetry": 0.0, "isotope": "133Cs", "quadrupole_coupling_size_MHz": 0.183, "highest_NQR_line_MHz": 0.039}, "In1": {"Vzz_1e21_V_per_m2": 0.143, "asymmetry": 0.0, "isotope": "115In", "quadrupole_coupling_size_MHz": 2.66, "highest_NQR_line_MHz": 0.444}, "In2": {"Vzz_1e21_V_per_m2": -0.86, "asymmetry": 0.0, "isotope": "115In", "quadrupole_coupling_size_MHz": 16.0, "highest_NQR_line_MHz": 2.66}, "Np": {"Vzz_1e21_V_per_m2": null}, "I1": {"Vzz_1e21_V_per_m2": -11.5, "asymmetry": 0.94, "Vzz_axis": "at 87° to its shortest bond (to Np)", "isotope": "127I", "quadrupole_coupling_size_MHz": 192, "highest_NQR_line_MHz": 51.2}, "I2": {"Vzz_1e21_V_per_m2": -13.0, "asymmetry": 0.54, "Vzz_axis": "at 87° to its shortest bond (to Np)", "isotope": "127I", "quadrupole_coupling_size_MHz": 217, "highest_NQR_line_MHz": 61.8}}}, "structure": {"cell": {"a": 8.704, "c": 23.359}, "sites": [["Cs", "3a", 0, 0, 0], ["In", "3a", 0, 0, 0.1934], ["In", "3a", 0, 0, 0.7097], ["Np", "3a", 0, 0, 0.5187], ["I", "9b", 0.0415, 0.3615, 0.1113], ["I", "9b", 0.0863, 0.725, 0.2722]], "relaxed_in": "r²SCAN+U (U = 1 eV on Np)", "starting_structure": "a calculated one from the Alexandria database"}, "ground_state": {"method": "r²SCAN+U", "program": "dft", "energy_above_hull_meV_per_atom": 40, "magnetic_order": "ferromagnetic", "kind_of_order_is_decided_in_this_method": false}, "notes_on_the_results": {"notes": ["In 10²¹ V/m², Vzz comes out as −7.06 (asymmetry 0.00) at Np. That isn't given as a value, since the f shell may be partly filled, and this calculation can't be relied on for which of its orbitals are filled.", "By Löwdin's projections, I1's p orbital along the axis of Vzz holds 1.85 electrons, and the two across it 1.73 each on average; I2's p orbital along the axis of Vzz holds 1.84 electrons, and the two across it 1.72 each on average. These counts move charge from anions to cations, so they compare only between sites with like neighbours, and to about 0.03 electron. In our tests an imbalance of under 0.2 electron followed the gradient poorly.", "Where the asymmetry is near 1, Vzz's sign and axis say little.", "The remaining notes are on the crystal's structure and ground state.", "The magnetic order is undecided, since the lowest states are too close to rank with confidence. The spins lie 8.7 Å or more apart and hardly couple, so they would be paramagnetic at all but the lowest temperatures.", "The electrons with a U may settle in several states, and this is the lowest that a search found in this cell."]}, "run_times": {"this_property": ["r²SCAN+U single point with electric field gradients (10 atoms, 128 k-points, spin-polarised): 76 s on 16 vCPUs (Intel Xeon).", "r²SCAN+U single point (10 atoms, 128 k-points, spin-polarised): 97 s on 16 vCPUs (Intel Xeon).", "Together these used 46 vCPU-minutes."]}}